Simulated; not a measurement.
{"formula": "NaCo(CO3)(SO4)", "space_group": "P1", "property": "electric field gradients and quadrupole couplings", "method": {"name": "r²SCAN+U (U = 2.3 eV on Co)", "program": "dft", "known_error": "In our tests on 74 crystals, none a known magnet or with a U, 83 quadrupole couplings lay typically 10% from the measured ones, but small ones can be far off, and in four salts with nearly degenerate d orbitals Fe's Mössbauer splittings were mostly 1.6 to 3 times too large."}, "notes": ["The gradients are for atoms at rest. Vzz is the tensor's principal value of largest size. A coupling is the size of eQVzz/h, for the isotope's tabulated quadrupole moment Q (Stone, IAEA, INDC(NDS)-0833, 2021). A site's number counts its element's sites in the structure's order.", "The gradients are those of the magnetic state, whose order, uneven filling of the orbitals or slight distortion can give a site a gradient or an asymmetry that the structure's symmetry forbids. Where it makes a site's atoms differ, the largest is given. An NQR line leaves out the hyperfine field of that order, which would split it.", "The remaining notes are on the crystal's structure and ground state.", "In our tests on oxides, the gap in r²SCAN with a U missed measured ones by 0.5 eV on average, and was about as often too wide as too narrow.", "r²SCAN+U can choose the wrong magnetic order, or give one to a crystal that really has none.", "With a U, an order of the d orbitals can distort a crystal far more than it really does."], "caution": "Some of these results are doubtful; see the notes after them.", "structure": {"cell": {"a": 4.978, "b": 6.392, "c": 9.38, "alpha": 98.38, "beta": 93.41, "gamma": 93.82}, "sites": [["Na", "1a", 0, 0, 0], ["Na", "1a", 0.4643, 0.5781, 0.6292], ["Co", "1a", 0.3847, 0.7002, 0.2014], ["Co", "1a", 0.9633, 0.2715, 0.5], ["C", "1a", 0.5133, 0.7485, 0.9626], ["C", "1a", 0.9063, 0.2765, 0.7491], ["S", "1a", 0.4413, 0.2406, 0.2809], ["S", "1a", 0.9135, 0.7499, 0.4237], ["O", "1a", 0.0412, 0.6651, 0.2909], ["O", "1a", 0.0427, 0.9554, 0.4894], ["O", "1a", 0.1357, 0.3144, 0.6936], ["O", "1a", 0.2647, 0.7037, 0.9874], ["O", "1a", 0.304, 0.0357, 0.215], ["O", "1a", 0.3181, 0.3254, 0.4155], ["O", "1a", 0.4115, 0.3892, 0.1738], ["O", "1a", 0.6012, 0.7694, 0.8446], ["O", "1a", 0.6204, 0.764, 0.3885], ["O", "1a", 0.6726, 0.7786, 0.0824], ["O", "1a", 0.7103, 0.2534, 0.6468], ["O", "1a", 0.7322, 0.2209, 0.3148], ["O", "1a", 0.8785, 0.2599, 0.8755], ["O", "1a", 0.9381, 0.6014, 0.5312]], "relaxed_in": "r²SCAN+U (U = 2.3 eV on Co)", "starting_structure": "a calculated one from the Materials Project"}, "values": {"sites": {"Na1": {"Vzz_1e21_V_per_m2": -1.46, "asymmetry": 0.54, "Vzz_axis": "towards a neighbouring O", "isotope": "23Na", "quadrupole_coupling_size_MHz": 3.68, "highest_NQR_line_MHz": 1.93}, "Na2": {"Vzz_1e21_V_per_m2": -1.28, "asymmetry": 0.27, "Vzz_axis": "towards a neighbouring O", "isotope": "23Na", "quadrupole_coupling_size_MHz": 3.22, "highest_NQR_line_MHz": 1.63}, "Co1": {"Vzz_1e21_V_per_m2": 13.0, "asymmetry": 0.77, "isotope": "59Co", "quadrupole_coupling_size_MHz": 132, "highest_NQR_line_MHz": 26.4}, "Co2": {"Vzz_1e21_V_per_m2": -10.7, "asymmetry": 0.29, "isotope": "59Co", "quadrupole_coupling_size_MHz": 109, "highest_NQR_line_MHz": 23.1}, "C1": {"Vzz_1e21_V_per_m2": 2.78, "asymmetry": 0.49}, "C2": {"Vzz_1e21_V_per_m2": 2.66, "asymmetry": 0.62}, "S1": {"Vzz_1e21_V_per_m2": 1.03, "asymmetry": 0.96, "isotope": "33S", "quadrupole_coupling_size_MHz": 1.73, "highest_NQR_line_MHz": 0.987}, "S2": {"Vzz_1e21_V_per_m2": -1.54, "asymmetry": 0.33, "isotope": "33S", "quadrupole_coupling_size_MHz": 2.58, "highest_NQR_line_MHz": 1.32}, "O1": {"Vzz_1e21_V_per_m2": 14.4, "asymmetry": 0.14, "isotope": "17O", "quadrupole_coupling_size_MHz": 8.92, "highest_NQR_line_MHz": 2.67}, "O2": {"Vzz_1e21_V_per_m2": 13.6, "asymmetry": 0.19, "isotope": "17O", "quadrupole_coupling_size_MHz": 8.45, "highest_NQR_line_MHz": 2.51}, "O3": {"Vzz_1e21_V_per_m2": -10.0, "asymmetry": 0.63, "isotope": "17O", "quadrupole_coupling_size_MHz": 6.21, "highest_NQR_line_MHz": 1.75}, "O4": {"Vzz_1e21_V_per_m2": 9.31, "asymmetry": 0.29, "isotope": "17O", "quadrupole_coupling_size_MHz": 5.76, "highest_NQR_line_MHz": 1.7}, "O5": {"Vzz_1e21_V_per_m2": 14.0, "asymmetry": 0.17, "isotope": "17O", "quadrupole_coupling_size_MHz": 8.68, "highest_NQR_line_MHz": 2.59}, "O6": {"Vzz_1e21_V_per_m2": 14.2, "asymmetry": 0.32, "isotope": "17O", "quadrupole_coupling_size_MHz": 8.81, "highest_NQR_line_MHz": 2.59}, "O7": {"Vzz_1e21_V_per_m2": 14.0, "asymmetry": 0.2, "isotope": "17O", "quadrupole_coupling_size_MHz": 8.65, "highest_NQR_line_MHz": 2.58}, "O8": {"Vzz_1e21_V_per_m2": -9.99, "asymmetry": 0.91, "isotope": "17O", "quadrupole_coupling_size_MHz": 6.18, "highest_NQR_line_MHz": 1.66}, "O9": {"Vzz_1e21_V_per_m2": 14.0, "asymmetry": 0.26, "isotope": "17O", "quadrupole_coupling_size_MHz": 8.69, "highest_NQR_line_MHz": 2.57}, "O10": {"Vzz_1e21_V_per_m2": 8.61, "asymmetry": 0.58, "isotope": "17O", "quadrupole_coupling_size_MHz": 5.33, "highest_NQR_line_MHz": 1.51}, "O11": {"Vzz_1e21_V_per_m2": -9.6, "asymmetry": 0.71, "isotope": "17O", "quadrupole_coupling_size_MHz": 5.94, "highest_NQR_line_MHz": 1.65}, "O12": {"Vzz_1e21_V_per_m2": 14.3, "asymmetry": 0.29, "isotope": "17O", "quadrupole_coupling_size_MHz": 8.85, "highest_NQR_line_MHz": 2.61}, "O13": {"Vzz_1e21_V_per_m2": 8.2, "asymmetry": 0.88, "isotope": "17O", "quadrupole_coupling_size_MHz": 5.07, "highest_NQR_line_MHz": 1.37}, "O14": {"Vzz_1e21_V_per_m2": 13.6, "asymmetry": 0.07, "isotope": "17O", "quadrupole_coupling_size_MHz": 8.42, "highest_NQR_line_MHz": 2.52}}}, "ground_state": {"method": "r²SCAN+U", "program": "dft", "energy_above_hull_meV_per_atom": 82, "magnetic_order": "antiferromagnetic", "kind_of_order_is_decided_in_this_method": false}, "notes_on_the_results": {"notes": ["Where the asymmetry is near 1, Vzz's sign and axis say little.", "The remaining notes are on the crystal's structure and ground state.", "The crystal's relaxation began in space group P2_1 with 22 atoms in the primitive cell, and didn't keep that symmetry.", "Started from a learned potential's guess instead, DFT relaxes the crystal into another form, with space group P2_1 and 13.42 Å³ per atom, which is 7 meV per atom lower, and which the energy above the hull doesn't count.", "The electrons with a U may settle in several states, and this is the lowest that a search found in this cell."]}, "run_times": {"this_property": ["r²SCAN+U single point with electric field gradients (44 atoms, 80 k-points, spin-polarised): 3.6 min on 16 vCPUs (Intel Xeon)."]}}